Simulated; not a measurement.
{"formula": "Pd6CuZn2", "space_group": "Fmmm", "property": "relaxed structure and formation energy", "method": {"name": "r²SCAN", "program": "dft", "known_error": "On alloys and other crystals with few anions or none in our tests, it missed measured formation enthalpies by 0.05 eV per atom and volumes by 1.5% on average. Its competing phases and elements may have used any of our builds. Put on one zero, their energies agreed within 0.13 meV per atom in nine of ten, but about one magnetic run in fifty ended in another state."}, "notes": ["A learned potential took the relaxation's first steps, and DFT finished it. No distortion of lower symmetry was looked for, except any that an order of spins or orbitals brings, so the crystal may be unstable against one.", "The hull is built from a list of measured and predicted phases of these elements, in the same method. Most of those were relaxed by a learned potential and then loosely by DFT, which in a few left the potential's cell as it was.", "In our tests the cohesive energies of 22 transition metals missed by 0.4 eV per atom on average, and a compound carries its elements' errors in proportion.", "The states at the Fermi level are averaged over about 0.1 eV.", "A label such as Pd1 counts that element's sites, in the structure's order.", "The formation energy is relative to fcc Pd (ferromagnetic in r²SCAN, unlike the real metal; the moments lower that metal by about 10 meV per Pd atom), fcc Cu and hcp Zn."], "structure": {"cell": {"a": 4.052, "b": 10.309, "c": 12.145}, "sites": [["Pd", "8h", 0, 0.3416, 0], ["Pd", "16m", 0, 0.1555, 0.1674], ["Cu", "4a", 0, 0, 0], ["Zn", "8i", 0, 0, 0.3373]], "relaxed_in": "r²SCAN", "before_relaxation": {"source": "a calculated one from the Alexandria database", "space_group": "Fmmm", "cell": {"a": 4.092, "b": 10.527, "c": 12.253}, "sites": [["Pd", "8h", 0, 0.3411, 0], ["Pd", "16m", 0, 0.156, 0.1675], ["Cu", "4a", 0, 0, 0], ["Zn", "8i", 0, 0, 0.3376]]}}, "values": {"formation_energy_eV_per_atom": -0.349, "energy_above_hull_meV_per_atom": 5, "cohesive_energy_eV_per_atom": 3.84, "band_gap_eV": 0.0, "states_at_fermi_level_per_eV_per_atom": 0.39, "unenhanced_sommerfeld_coefficient_mJ_per_K2_per_mol_of_atoms": 0.93, "density_g_per_cm3": 10.9, "volume_Å3_per_atom": 14.09, "magnetic_order": "none", "dimensions_of_bonding": 3, "is_polar": false, "nearest_neighbours_Å": {"Pd–Zn": 2.56, "Pd–Cu": 2.59}, "neighbours": {"Pd1": "2 Zn at 2.56 Å, 2 Cu at 2.60 Å and 8 Pd (2 at 2.77, 2 at 2.80 and 4 at 2.87 Å)", "Pd2": "3 Zn (2 at 2.58 and 1 at 2.61 Å), 1 Cu at 2.59 Å and 8 Pd at 2.80 to 2.87 Å", "Cu": "8 Pd (4 at 2.59 and 4 at 2.60 Å) and 4 Zn at 2.83 Å [cuboctahedron]", "Zn": "8 Pd (2 at 2.56, 4 at 2.58 and 2 at 2.61 Å), 2 Cu at 2.83 Å and 2 Zn at 2.93 Å [distorted cuboctahedron]"}, "lowest_mixture_of_other_formulas": [{"formula": "Pd2Zn", "space_group": "Pnma", "share_of_atoms": 0.417, "formation_energy_eV_per_atom": -0.48, "structure_is_from": "the Materials Project"}, {"formula": "Pd3Cu2Zn", "space_group": "P-3m1", "share_of_atoms": 0.333, "formation_energy_eV_per_atom": -0.336, "structure_is_by_analogy": true}, {"formula": "Pd8Zn", "space_group": "I4/mmm", "share_of_atoms": 0.25, "formation_energy_eV_per_atom": -0.166, "structure_is_from": "OQMD"}], "energy_above_that_mixture_meV_per_atom": 4}, "notes_on_the_results": {"notes": ["The crystal lies 5 meV per atom above another structure of this formula, one from OQMD in space group P4_2/mnm. That structure has a formation energy of −0.355 eV per atom and 14.1 Å³ per atom, and is listed with 18 atoms in its primitive cell. On its own mesh of k-points, that structure's gap is zero in r²SCAN.", "No lower state came from starting with parallel spins."]}, "run_times": {"relaxation_and_ground_state": ["The learned potential PET-MAD, first guess at the structure, which DFT may not use (9 atoms): 13 s on 4 vCPUs (AMD EPYC).", "r²SCAN single point, 5 runs (9 atoms): from 13 s (324 k-points, light settings) to 36 s (768 k-points) on 4 vCPUs (AMD EPYC), summing to 1.9 min.", "r²SCAN relaxation (9 atoms, 324 k-points, 6 steps): 13 s on 16 vCPUs (AMD EPYC).", "r²SCAN single point with band energies (9 atoms, 375 k-points, bands at 345 k-points): 14 s on 16 vCPUs (Intel Xeon).", "Together these used 15 vCPU-minutes."]}}